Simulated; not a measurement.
{"formula": "BaHf(BO3)2", "space_group": "R-3c", "property": "point defect", "of": {"defect": "Hf on Ba's site"}, "method": {"name": "DD-RSH-CAM supercell at one k-point, with the atoms held where r²SCAN left them after a search in PBEsol, and corrected for its size", "program": "VASP 6.6.1, with our DFT code for the band gap and the permittivities, and pydefect 0.10.1 for the correction", "known_error": "This sort of defect wasn't checked systematically, but donors' levels deeper than 0.1 eV were 0.4 eV from measured ones on average, and anion vacancies' 0.2 eV."}, "notes": ["Charges from +2 to −4 were calculated, in a supercell of 80 atoms whose images lie 10.3 Å apart. There, at one mean-value k-point, away from Γ, VASP relaxed 28 defect structures with PBEsol, and then, with r²SCAN, the best at each charge that the defect held. A relaxation stops, often at its first step in the second functional, once it is predicted to gain under 4 meV more in the first or 8 meV in the second, and that gain is counted. One that runs out of steps may have up to 50 meV left. The size correction (after Kumagai and Oba) uses a static permittivity of 11.3 to 12.9 by axis.", "Where Hf has a partly filled d or f shell, its levels are less sure, since its structures and spins come from semilocal functionals, and a hybrid too can misplace such a shell.", "Only the nearest neighbours are listed, so longer bonds may be left out.", "The remaining notes are on the crystal's structure and ground state.", "The gap in r²SCAN is typically 20 to 30% too narrow, by our tests."], "caution": "Some of these results are doubtful; see the notes after them.", "structure": {"cell": {"a": 5.155, "c": 33.952}, "sites": [["Ba", "6a", 0, 0, 0.25], ["Hf", "6b", 0, 0, 0], ["B", "12c", 0, 0, 0.1312], ["O", "36f", 0.0334, 0.4593, 0.2971]], "relaxed_in": "r²SCAN", "starting_structure": "a measured one from the Crystallography Open Database"}, "values": {"host_band_gap_eV": 8.68, "stable_charges": [2, 1, 0, -1, -2, -3, -4], "transition_levels": [{"charges": "+2/+1", "above_valence_band_eV": 5.39, "below_conduction_band_eV": 3.29}, {"charges": "+1/0", "above_valence_band_eV": 6.24, "below_conduction_band_eV": 2.44}, {"charges": "0/-1", "above_valence_band_eV": 6.74, "below_conduction_band_eV": 1.94}, {"charges": "-1/-2", "above_valence_band_eV": 7.34, "below_conduction_band_eV": 1.34}, {"charges": "-2/-3", "above_valence_band_eV": 7.41, "below_conduction_band_eV": 1.27}, {"charges": "-3/-4", "above_valence_band_eV": 7.82, "below_conduction_band_eV": 0.86}]}, "ground_state": {"method": "r²SCAN", "program": "our DFT code", "energy_above_hull_meV_per_atom": 0, "magnetic_order": "none"}, "notes_on_the_results": {"notes": ["VASP then ran DD-RSH-CAM on seven of the defect's structures and on the perfect cell, with the atoms held. Those are the states that were stable in r²SCAN or might become so, with any other spin that lay lowest in PBEsol but that neither of the two could hold, and the hybrid hasn't tested any other charge. The valence-band top is the perfect cell's highest level, moved by r²SCAN's step from its k-point to the true top, and the gap of 8.7 eV is DD-RSH-CAM's by our DFT code. These values leave out spin–orbit coupling, which narrows the ground state's gap by 0.02 eV. DD-RSH-CAM's share of exact exchange falls from 100% at short range to 31% at long range, which is the inverse of the crystal's electronic permittivity, and is half way between at 0.3 Å. Where a band edge is made of d levels whose shell isn't full, DD-RSH-CAM's gap can be far too wide: by 1 to 3 eV in the monoxides from MnO to NiO (Liu et al., 2020, J. Phys.: Condens. Matter 32, 015502). In our tests it is 0.7 eV too wide in TiO₂, whose shell is empty, and in LiCoO₂, whose cobalt has no moment, it is 6.5 eV where HSE06 gives 4.2.", "As the Fermi level rises through the gap, the defect's charge goes from +2 to +1, then 0, then −1, then −2, then −3, then −4. (+2/+1) lies 5.39 eV above the valence-band top and 3.29 eV below the conduction-band bottom. (+1/0) lies 6.24 eV above the valence-band top and 2.44 eV below the conduction-band bottom. (0/−1) lies 6.74 eV above the valence-band top and 1.94 eV below the conduction-band bottom. (−1/−2) lies 7.34 eV above the valence-band top and 1.34 eV below the conduction-band bottom. (−2/−3) lies 7.41 eV above the valence-band top and 1.27 eV below the conduction-band bottom. (−3/−4) lies 7.82 eV above the valence-band top and 0.86 eV below the conduction-band bottom.", "Counting from the valence-band top, the study from r²SCAN's energies, in HSE06's gap of 6.6 eV, has (+2/+1) at 4.10 eV; (+1/0) at 4.66 eV; (0/−1) at 5.21 eV; (−1/−2) at 5.36 eV; (−2/−3) at 6.05 eV; (−3/−4) at 6.28 eV. That puts (+2/+1) 2.50 eV, (+1/0) 1.93 eV, (0/−1) 1.39 eV, (−1/−2) 1.23 eV, (−2/−3) 0.55 eV and (−3/−4) 0.31 eV below HSE06's conduction-band bottom.", "At a charge of +2, it has 6 O at 2.08 to 2.25 Å and 4 B at 2.59 to 3.36 Å, where Ba had 12 O at 2.79 to 3.29 Å and 6 B at 3.39 Å (of which 2 B are now 4.60 Å away and 6 O are now 3.88 to 4.34 Å away), and lies 1.3 Å off the site. At a charge of +1, with one unpaired electron and 90% of the atoms' spin on one Hf, it has 6 O at 2.11 to 2.39 Å and 4 B at 2.55 to 3.47 Å, where Ba had 12 O at 2.79 to 3.29 Å and 6 B at 3.39 Å (of which 2 B are now 4.49 to 4.56 Å away and 6 O are now 3.85 to 4.29 Å away), and lies 1.2 Å off the site. At a charge of 0, it has 6 O at 2.14 to 3.46 Å and 4 B at 2.43 to 3.24 Å, where Ba had 12 O at 2.79 to 3.29 Å and 6 B at 3.39 Å (of which 3 B are now 3.99 to 4.41 Å away and 6 O are now 3.70 to 4.28 Å away), and lies 1.4 Å off the site. At a charge of −1, with one unpaired electron and 76% of the atoms' spin on one Hf, it has 6 O at 2.17 to 3.41 Å and 4 B at 2.43 to 3.28 Å, where Ba had 12 O at 2.79 to 3.29 Å and 6 B at 3.39 Å (of which 3 B are now 4.03 to 4.47 Å away and 6 O are now 3.79 to 4.38 Å away), and lies 1.4 Å off the site. At a charge of −2, it has 6 O at 2.24 to 2.50 Å and 4 B at 2.31 to 3.48 Å, where Ba had 12 O at 2.79 to 3.29 Å and 6 B at 3.39 Å (of which 2 B are now 4.65 Å away and 6 O are now 4.05 to 4.41 Å away), and lies 1.4 Å off the site.", "At a charge of −4, DD-RSH-CAM leaves a force of 0.8 eV/Å, net of any in the perfect cell, on an atom, so that state might gain up to some tenths of an eV by relaxing.", "The charge −2 is stable by only 0.04 eV, which is within this method's error, so it may not be stable at all. In the study in r²SCAN, the last electron at a charge of −3 and −4 is bound hardly more deeply, if at all, than one that traps itself in the perfect crystal, which gains 0.84 eV with its self-interaction avoided. So it may belong or pass to the host, and those charges may not be stable.", "The remaining notes are on the crystal's structure and ground state.", "The crystal's relaxation began in space group R3c with 20 atoms in the primitive cell, and ended within 0.03 Å of the higher symmetry of space group R-3c."]}, "run_times": {"this_property": ["Our DFT code, r²SCAN DFPT permittivity and Born charges with their ground state (20 atoms, 49 k-points, further k-points of its own for the field's response): 38 s on 4 vCPUs (Intel Xeon 6975P-C).", "Our DFT code, RPA@r²SCAN dielectric matrix at one q-point with its ground state (20 atoms, 4 k-points, 1,086 empty bands, 150 eV screening cutoff): 21 s on 16 vCPUs (AMD EPYC).", "Our DFT code, DD-RSH-CAM single point (20 atoms, 25 k-points): 43 s on 16 vCPUs (AMD EPYC).", "Our DFT code, DD-RSH-CAM's screened stand-in single point with band energies (20 atoms, 25 k-points, bands at 1 k-point): 61 s on 16 vCPUs (AMD EPYC).", "Our DFT code, r²SCAN single point, 2 runs (20 atoms): 16 s (49 k-points) and 29 s (196 k-points) on 4 vCPUs (Intel Xeon).", "Our DFT code, HSE06 single point with band energies (20 atoms, 25 k-points, bands at 1 k-point): 49 s on 16 vCPUs (AMD EPYC).", "Our DFT code, r²SCAN single point with band energies (20 atoms, 100 k-points, bands at 4 k-points): 16 s on 4 vCPUs (AMD EPYC).", "Our DFT code, r²SCAN DFPT Γ-point phonons, permittivity and Born charges with their ground state (20 atoms, 49 k-points, further k-points of its own for the field's response): 3.3 min on 4 vCPUs (Intel Xeon 6975P-C).", "pydefect, finite-size charge corrections, 38 runs: 2 to 4 s each on 4 vCPUs, summing to 85 s.", "Its runs, timed or not, include those on the perfect crystal, and the semilocal search for the defect's structures."]}}